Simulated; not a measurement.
{"formula": "SrZrO3", "space_group": "Pnma", "property": "vacancy", "of": {"defect": "O vacancy", "site": ["O", "4c", 0.4812, 0.25, 0.5745], "charge": 0}, "method": {"name": "r²SCAN supercell, relaxed in a fixed cell", "program": "dft", "known_error": "In 25 pure metals the vacancy's energy was 0.3 eV from the measured one on average and up to 1.1 eV off, and O's in twelve oxides 0.8 eV and up to 1.9; no alloy or metallic compound was checked, and of magnetic compounds only two oxides, whose O vacancies were 0.3 and 0.9 eV too high."}, "notes": ["It is in a supercell of 80 atoms that repeats every 11.6 Å.", "In the compound the chemical potential of O is at most its element's, and wherever it is lower, the vacancy costs less by as much.", "Only the neutral defect was calculated, though in a crystal with a gap a charged one may cost less.", "An element's sites are numbered in the order in which the structure lists them.", "The remaining notes are on the crystal's structure and ground state.", "The gap in r²SCAN is typically 20 to 30% too narrow, by our tests."], "structure": {"cell": {"a": 5.84, "b": 8.209, "c": 5.793}, "sites": [["Sr", "4c", 0.0306, 0.25, 0.4933], ["Zr", "4a", 0, 0, 0], ["O", "4c", 0.4812, 0.25, 0.5745], ["O", "8d", 0.2145, 0.5393, 0.7143]], "relaxed_in": "r²SCAN", "starting_structure": "a measured one from the Crystallography Open Database"}, "values": {"formation_energy_with_its_atom_put_in_its_element_eV": 7.1, "the_same_with_no_atom_moved_eV": 7.15, "element_as": "O₂ molecules", "change_of_net_moment_muB": 0.0}, "ground_state": {"method": "r²SCAN", "program": "dft", "energy_above_hull_meV_per_atom": 0, "magnetic_order": "none"}, "notes_on_the_results": {"notes": ["Of the sites that DFT relaxed, the cheapest is O1.", "Relaxing moves the nearest atoms: 2 Zr by 0.01 Å outwards on average.", "The crystal's gap in r²SCAN is 4.28 eV, and the vacancy leaves 2.0 electrons in it, about 3.4 eV above the valence band.", "A learned potential (PET-OMat) gave DFT its first guesses, and found no other low minimum by pushing the atoms around this vacancy. Also relaxed: O2, 0.01 eV higher (its largest move is Sr's 0.07 Å and its highest filled level lies about 3.4 eV above the valence band)."]}, "run_times": {"this_property": ["The learned potential PET-OMat, relaxations of a supercell with a vacancy (79 atoms, 2 defect positions): 47 s on 16 vCPUs (AMD EPYC).", "r²SCAN relaxation in a fixed cell, 3 runs (8 k-points): from 70 s (80 atoms, 4 steps) to 2.0 min (79 atoms, 6 steps) on 16 vCPUs (AMD EPYC), summing to 4.9 min.", "r²SCAN single point, 8 runs (79 atoms): from 29 s (16 k-points) to 4.1 min (8 k-points, spin-polarised) on 16 vCPUs, summing to 13 min.", "r²SCAN single point, 2 runs (20 atoms): 11 s (32 k-points) and 18 s (64 k-points) on 4 vCPUs (AMD EPYC).", "Together these used 4.9 vCPU-hours.", "Its runs, timed or not, include those on the perfect crystal, but not any shared ones behind its element's energy."]}}